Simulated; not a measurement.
{"formula": "Y2O2(O2)", "space_group": "C2/m", "property": "phonon spectrum", "method": {"name": "harmonic phonons by finite displacements in r²SCAN", "program": "The DFT code for the forces and phonopy 4.13 for the interpolation, with our own scripts for the force constants and sums", "known_error": "In our tests of r²SCAN on insulators without moments, the highest optical frequency at Γ, without any longitudinal shift, was typically 1.3% from the measured one (91 crystals) and the entropy at 298 K 1.2% (62), with nine in ten within about 6 and 4%, but one soft polar mode was 30% too low."}, "notes": ["The force constants are from frozen waves at 14 distinct wavevectors, on a superlattice that is at least 14 Å across.", "The LO–TO splitting is from Born charges and ε∞ found by perturbation theory with r²SCAN.", "The sums over the modes are given whether or not the crystal survives to each temperature, and leave out anharmonicity and thermal expansion.", "An instability between the calculated wavevectors could be missed, as could a weak one to a uniform strain.", "The Debye temperature is that of a Debye spectrum with the same mean frequency, and can lie far from the usual one, which rests on the sound waves.", "The dispersion's lines are in the reciprocal axes of the conventional cell, and run from Γ up to the wave that doubles the primitive cell. A point with * is interpolated, which is least sure for the lowest branches, and can make a real mode imaginary. At ζ = 0 the longitudinal modes have their shift for that direction.", "Wavevectors q are in the reciprocal axes of the conventional cell.", "The remaining notes are on the crystal's structure and ground state.", "The gap in r²SCAN is typically 20 to 30% too narrow, by our tests."], "values": {"has_imaginary_modes": false, "highest_frequency_cm-1": 897, "optical_frequencies_at_gamma_cm-1": [138, 139, 241, 268, 278, 302, 340, 368, 402, 421, 441, 456, 457, 463, 897], "frequencies_at_zone_boundary_cm-1": {"q = (0, 0, 1/2)": [82, 83, 115, 121, 158, 185, 240, 277, 332, 368, 404, 427, 433, 440, 462, 469, 556, 897], "q = (1/2, 1/2, 0)": [90, 171, 172, 190, 225, 261, 265, 294, 299, 336, 361, 368, 394, 403, 459, 517, 544, 890], "q = (1/2, 1/2, 1/2)": [123, 137, 155, 168, 230, 259, 278, 288, 318, 338, 373, 376, 389, 389, 460, 513, 545, 890], "q = (1, 0, 0)": [125, 147, 176, 190, 241, 252, 259, 320, 325, 341, 343, 380, 386, 394, 438, 524, 555, 885], "q = (1, 0, 1/2)": [137, 139, 160, 166, 246, 276, 280, 289, 308, 362, 363, 370, 372, 396, 438, 526, 553, 885]}, "dispersion_cm-1": {"(ζ, 0, 0)": {"ζ = 0": [0, 0, 0, 138, 139, 268, 278, 292, 309, 340, 369, 402, 441, 455, 457, 463, 595, 897], "ζ = 1/4*": [49, 49, 76, 144, 162, 260, 283, 288, 313, 342, 367, 397, 409, 442, 450, 501, 590, 895], "ζ = 1/2": [89, 95, 145, 157, 206, 244, 278, 297, 322, 340, 359, 381, 389, 428, 441, 522, 576, 891], "ζ = 3/4*": [115, 130, 171, 190, 229, 244, 264, 313, 324, 342, 347, 380, 383, 406, 438, 526, 561, 887], "ζ = 1": [125, 147, 176, 190, 241, 252, 259, 320, 325, 341, 343, 380, 386, 394, 438, 524, 555, 885]}, "(0, ζ, 0)": {"ζ = 0": [0, 0, 0, 138, 139, 241, 268, 302, 327, 340, 369, 421, 441, 456, 457, 463, 588, 897], "ζ = 1/4*": [76, 88, 136, 155, 195, 243, 247, 291, 302, 351, 362, 386, 412, 441, 460, 508, 569, 895], "ζ = 1/2": [139, 157, 175, 205, 237, 238, 257, 268, 290, 354, 369, 374, 390, 401, 471, 525, 529, 891], "ζ = 3/4*": [158, 159, 186, 222, 231, 239, 257, 287, 300, 355, 356, 369, 380, 393, 463, 531, 534, 887], "ζ = 1": [125, 147, 176, 190, 241, 252, 259, 320, 325, 341, 343, 380, 386, 394, 438, 524, 555, 885]}, "(0, 0, ζ)": {"ζ = 0": [0, 0, 0, 138, 139, 241, 268, 278, 340, 369, 402, 420, 430, 441, 457, 463, 559, 897], "ζ = 1/8*": [27, 28, 44, 136, 137, 240, 260, 278, 338, 368, 402, 421, 431, 441, 459, 463, 559, 897], "ζ = 1/4*": [52, 53, 88, 131, 132, 234, 245, 278, 336, 368, 403, 423, 433, 441, 462, 464, 557, 897], "ζ = 3/8*": [73, 73, 122, 123, 132, 209, 240, 277, 333, 368, 404, 426, 433, 441, 462, 468, 556, 897], "ζ = 1/2": [82, 83, 115, 121, 158, 185, 240, 277, 332, 368, 404, 427, 433, 440, 462, 469, 556, 897]}}, "density_of_states": {"bin_width_cm-1": 50, "percent_of_modes": [0, 3, 9, 10, 10, 13, 9, 18, 7, 4, 8, 3, 0, 0, 0, 0, 0, 6]}, "mean_frequency_cm-1": 344, "mean_frequency_by_element_cm-1": {"Y": 198, "O": 418}, "debye_temperature_of_the_mean_frequency_K": 661, "widest_gap_cm-1": 291, "branch_groups": [{"branches": 17, "range_cm-1": [0, 594], "kinetic_energy_percent": {"O": 65, "Y": 35}}, {"branches": 1, "range_cm-1": [885, 897], "kinetic_energy_percent": {"O": 100}}], "zero_point_energy_meV_per_atom": 64.1, "vibrational_free_energy_meV_per_atom": {"50 K": 64, "100 K": 63, "200 K": 55, "298 K": 39, "600 K": -46, "1000 K": -215}, "vibrational_entropy_J_per_K_mol_atoms": {"50 K": 0.8, "100 K": 3.8, "200 K": 11.8, "298 K": 18.9, "600 K": 34.1, "1000 K": 46.3}, "isochoric_heat_capacity_J_per_K_mol_atoms": {"50 K": 2.1, "100 K": 7.4, "200 K": 15.7, "298 K": 19.6, "600 K": 23.3, "1000 K": 24.3}, "isochoric_specific_heat_at_298_K_J_per_g_K": 0.486, "mean_on_site_force_constant_N_per_m": {"Y": 246, "O": 193}, "rms_displacement_along_one_axis_at_298_K_Å": {"Y": 0.065, "O": 0.078}, "rms_displacement_along_one_axis_at_0_K_Å": {"Y": 0.034, "O": 0.055}, "rms_displacement_by_axis_at_298_K_Å": {"Y": {"a": 0.069, "b": 0.063, "c": 0.063}, "O": {"a": 0.077, "b": 0.078, "c": 0.078}}}, "structure": {"cell": {"a": 6.697, "b": 3.751, "c": 6.188, "beta": 96.79}, "sites": [["Y", "4i", 0.1875, 0, 0.2294], ["O", "4i", 0.1477, 0, 0.8546], ["O", "4i", 0.4104, 0, 0.559]], "relaxed_in": "r²SCAN", "starting_structure": "a calculated one from the Open Quantum Materials Database"}, "ground_state": {"method": "r²SCAN", "program": "dft", "energy_above_hull_meV_per_atom": 1, "magnetic_order": "none"}, "notes_on_the_results": {"notes": ["The optical frequencies at Γ are without the shift of the longitudinal modes, which takes none above the highest.", "The zone's boundary is listed only where a wave doubles the cell. The softest mode there has 90% of its kinetic energy on Y and 10% on O, and moves the atoms mostly along a. Y moves furthest."]}, "run_times": {"this_property": ["r²SCAN single point, 107 runs: from 6 s (6 atoms, 128 k-points) to 33 s (24 atoms, 32 k-points) on 4 vCPUs, summing to 33 min.", "r²SCAN DFPT permittivity and Born charges with their ground state (6 atoms, 120 k-points, further k-points of its own for the field's response): 19 s on 4 vCPUs (AMD EPYC 7R43).", "phonopy, phonon spectrum and thermal properties from given force constants (6 atoms): 3 s on 4 vCPUs (AMD EPYC).", "phonopy, phonon density of states from given force constants (6 atoms): 3 s on 4 vCPUs (AMD EPYC).", "phonopy, phonon dispersion from given force constants (6 atoms): 2 s on 4 vCPUs (AMD EPYC).", "Together these used 2.2 vCPU-hours."]}}